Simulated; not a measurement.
{"formula": "Sc3CoC4", "space_group": "Immm", "property": "optical response and colour of a metal", "method": {"name": "r²SCAN", "program": "dft", "known_error": "In our tests on 21 metals, its reflectance near 633 nm missed the measured one by 4 percentage points in the median, but by 19 to 28 in copper, TiN and AuAl₂, and in an earlier test by 38 in VN."}, "notes": ["The spectrum is that of independent particles, without local fields or spin–orbit coupling. The free electrons' damping isn't calculated, but taken as 0.1 eV. The transitions between bands are smeared by 0.1 eV, and their lifetimes, which would smooth peaks and dips, are left out.", "A reflectance is a flat surface's at normal incidence, and the colour is that of its mirror reflection in daylight. They and ε are means over polarisations. The film is free-standing and has that mean ε, and the sunlight is AM1.5G. The sphere is far smaller than the wavelength, and a value for a range is a mean over photon energy.", "These are the figures of the magnetic order that is given, and can change much with that order. The plasma energy and colour can be far off if the moments are false.", "The lowest plasmon is taken as the first energy at which ε₁ rises through zero with an ε₂ under 2, or under 5 if that zero is sharp. The strongest peak of energy loss can lie far higher. Over 8 eV ε₁ often grazes zero, so the plasmon can be many eV wide, and another zero could have counted. Its energy hasn't been tested against measurement."], "caution": "The crystal's structure or ground state is in some doubt; see the notes after the results.", "values": {"unscreened_plasma_energy_of_free_electrons_eV": 2.34, "least_unscreened_plasma_energy_over_polarisations_eV": 1.29, "polarisation_of_plasmon_and_onset": "along b", "lowest_plasmon_eV": 21.84, "interband_onset_eV": null, "reflectance_percent": {"450 nm": 42, "550 nm": 44, "633 nm": 46, "650 nm": 46}, "permittivity_at_633_nm": {"ε1": 4.2, "ε2": 19}, "interband_ε2": {"0.5 eV": 34, "0.75 eV": 14, "1 eV": 13, "1.25 eV": 15, "1.5 eV": 16, "2 eV": 18, "3 eV": 9.3, "5 eV": 7.8}, "colour_CIELAB": {"L*": 72, "a*": 1, "b*": 3, "C*": 3}, "sunlight_absorbed_by_an_opaque_piece_percent": 55, "daylight_through_a_10_nm_film_percent": 32, "width_of_hyperbolic_range_eV": 0.24, "absorption_of_a_small_sphere_in_water_um2_per_um3": {"400 to 700 nm": 14, "700 to 1350 nm": 6.1}, "mean_interband_ε2_from_800_to_2500_nm": 16}, "structure": {"cell": {"a": 3.431, "b": 4.317, "c": 11.916}, "sites": [["Sc", "2a", 0, 0, 0], ["Sc", "4j", 0.5, 0, 0.3117], ["Co", "2c", 0.5, 0.5, 0], ["C", "8l", 0, 0.3322, 0.3766]], "relaxed_in": "r²SCAN", "starting_structure": "a measured one from the Crystallography Open Database"}, "ground_state": {"method": "r²SCAN", "program": "dft", "energy_above_hull_meV_per_atom": 0, "magnetic_order": "antiferromagnetic"}, "notes_on_the_results": {"notes": ["The free electrons' plasma energy is 2.34 eV (2.7 along a, 2.8 along b and 1.3 along c). The plasmon is given for light polarised along b, where the crystal conducts best. That polarisation's ε₁ first rises through zero at 0.90 eV, but with an ε₂ of 15 that is too damped to count as a plasmon. The lowest zero that is sharp, or has little loss, is the plasmon at 21.84 eV.", "Up to 8 eV, the mean ε₂ of the transitions between bands has a local peak of 19 at 1.9 eV. For light polarised along b, the ε₂ of the transitions between bands is already over 1 at 0.3 eV, the lowest energy that is looked at, so no onset is given. A clear window, in which it stays under 1 just above the plasmon, is looked for only where the plasmon lies under 5 eV.", "At 633 nm, by axis, ε is 6.5 + 8.3i along a, −1.8 + 35i along b and 8.0 + 14i along c. Depending on the polarisation, it reflects 33% along a, 63% along b and 43% along c, a contrast of 30 points.", "The absorption of a small sphere of it in water has no strong, clear peak between 0.5 and 5 eV, but rises to 46 μm² per μm³ by 5 eV. The sphere's plasmon needs ε₁ near −3.5 and a small ε₂.", "From 0.48 eV to 0.72 eV the crystal is hyperbolic: ε₁ is negative for one polarisation and positive for another, and in both larger in size than ε₂. The loss matters least at 0.60 eV, where ε is −23 + 19i along a, −35 + 37i along b and 20 + 13i along c. Its lower end is set by the negative ε₁, where ε is −40 + 41i along a. Its upper end is set by the negative ε₁, where ε is −12 + 12i at 7° from a.", "The remaining notes are on the crystal's structure and ground state.", "DFT often gives a metal weak moments that the real one lacks, so this one's may not be real."]}, "run_times": {"this_property": ["r²SCAN single point with independent-particle optics (16 atoms, 576 k-points, 99 empty bands, spin-polarised): 40 min on 16 vCPUs (AMD EPYC)."]}}